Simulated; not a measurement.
{"formula": "CdSe", "space_group": "P6_3mc", "property": "a dopant's or impurity's charge states, levels and formation energy", "of": {"defect": "interstitial Cu"}, "series": ["Guests between the atoms in CdSe (P6_3mc)", "Cu between the atoms in different crystals"], "results": {"r²SCAN+rVV10": {"method": {"name": "r²SCAN+rVV10 supercell at one k-point, searched from several starting structures in PBEsol, corrected for its size, and set against HSE06's band edges, with the energies of the states that are stable or nearly so from a larger supercell of 96 atoms at four k-points", "program": "VASP 6.6.1 for the supercells and the alignment of the band edges, and our DFT code for the host's permittivities, gap in HSE06 and competing phases, with our own scripts for the search, the relaxations and the size correction", "known_error": "As it's run here, against 10 measured levels of interstitials (all in Si or Ge), this method was 0.08 eV off on average, or 7% of the gap (18% at worst), where guessing mid-gap is 27% off. Any that it didn't find in the gap (2) count as at its edge. That passed our mark. The tests of the method as it's run here weren't blind: the calculation, and our rules for which values count, were refined after results on those cases had been seen, though nothing was fitted to them. Formation energies were checked only for 8 interstitial 3d metals in Si, and were 0.43 eV (16%) from measured ones on average, and mostly too low.", "formation_energies": "They are VASP's, all lowered by 0.02 eV, which is our DFT code's difference from it on single points at a charge of +1, each with its own elements. That is because VASP's PAW files here are lighter."}, "values": {"host_band_gap_in_HSE06_eV": 1.58, "stable_charges": [1, 0], "transition_levels": [{"charges": "+1/0", "rests_on": "a hydrogen-like model with r²SCAN's band mass", "above_valence_band_eV": 1.57, "below_conduction_band_eV": 0.02, "kind": "shallow donor"}], "formation_energy_with_fermi_level_at_valence_band_top_eV": {"+2": 0.34, "+1": -0.12, "0": 1.45}, "formation_energy_with_fermi_level_in_mid_gap_eV": 0.67, "growth_for_these_energies": {"favours_the_defect": "most", "chemical_potentials_from_elements_at_0_K_eV": {"Cu": 0.0}, "in_equilibrium_with": ["elemental Cu"]}}, "bader_charges": {"method": "Bader's partition of r²SCAN+rVV10's density in our DFT code, on VASP's structures and spins, in units of e. They are usually much smaller than formal charges.", "by_the_cell's_charge": {"+1": {"guest": 0.35, "nearest_neighbours": [{"element": "Cd", "count": 3, "mean_charge": 0.81, "in_the_perfect_crystal": 0.82}, {"element": "Se", "count": 3, "mean_charge": -0.81, "in_the_perfect_crystal": -0.82}]}}}, "second_code": {"method": "Our DFT code repeated the stable states in r²SCAN+rVV10 as single points on VASP's structures and spins, with its own PAW files and its own energies of the elements. It then searched each for a lower electronic state, with the spin free and the atoms held. The structures, the band edges, any change in a larger supercell and any hydrogen-like estimate are taken from the first calculation, so those aren't checked.", "formation_energy_from_the_elements_in_mid_gap": {"VASP_eV": 0.69, "dft_eV": 0.67, "difference_as_percent": -2.9}, "search_by_charge": {"+1": "It found no state more than 0.05 eV lower."}}}, "HSE06": {"method": {"name": "HSE06 supercell at one k-point, with the atoms relaxed from where r²SCAN+rVV10 left them after a search in PBEsol, and corrected for its size, with r²SCAN+rVV10's changes of energy in a larger supercell of 96 atoms at four k-points", "program": "Our DFT code, after the semilocal runs in VASP 6.6.1, with our own scripts for the search, the relaxations and the size correction", "known_error": "As it's run here, against 9 measured levels of interstitials (all in Si or Ge), this method was 0.13 eV off on average, or 12% of the gap (28% at worst), where guessing mid-gap is 26% off. Any that it didn't find in the gap (2) count as at its edge. That missed our pass mark, since it lacked over a fifth of the levels. It gave no value for 1 more. The tests of the method as it's run here weren't blind: the calculation, and our rules for which values count, were refined after results on those cases had been seen, though nothing was fitted to them."}, "values": {"host_band_gap_eV": 1.58, "stable_charges": [1, 0], "transition_levels": [{"charges": "+1/0", "rests_on": "a hydrogen-like model with r²SCAN's band mass", "above_valence_band_eV": 1.57, "below_conduction_band_eV": 0.02, "kind": "shallow donor"}]}}, "DD-RSH-CAM": {"method": {"name": "DD-RSH-CAM supercell at one k-point, with the atoms relaxed from where r²SCAN+rVV10 left them after a search in PBEsol, and corrected for its size, with r²SCAN+rVV10's changes of energy in a larger supercell of 96 atoms at four k-points", "program": "Our DFT code, after the semilocal runs in VASP 6.6.1, with our own scripts for the search, the relaxations and the size correction", "known_error": "As it's run here, against 9 measured levels of interstitials (all in Si or Ge), this method was 0.23 eV off on average, or 20% of the gap (54% at worst), and mostly too high, where guessing mid-gap is 26% off. Any that it didn't find in the gap (2) count as at its edge. That missed our pass mark, since it lacked over a fifth of the levels. It gave no value for 1 more. The tests of the method as it's run here weren't blind: the calculation, and our rules for which values count, were refined after results on those cases had been seen, though nothing was fitted to them."}, "values": {"host_band_gap_eV": 2.1, "stable_charges": [1, 0], "transition_levels": [{"charges": "+1/0", "rests_on": "a hydrogen-like model with r²SCAN's band mass", "above_valence_band_eV": 2.09, "below_conduction_band_eV": 0.02, "kind": "shallow donor"}]}}}, "agreement": "The functionals r²SCAN+rVV10, HSE06 and DD-RSH-CAM agree that this defect can turn positive (a donor level), and that it is stable at a charge of +1 and 0. A level counts here however deep it is, and needn't dope the crystal. The one level that can be compared is (+1/0): r²SCAN+rVV10, HSE06 and DD-RSH-CAM make it shallow by the same hydrogen-like model, and differ by 1% of the gap. These results aren't independent: the hybrids start from r²SCAN+rVV10's structures and spins, or from each other's, and try no other charge, and r²SCAN+rVV10 takes HSE06's band edges.", "formation_energy_from_the_elements_in_mid_gap": {"about": "The guest comes from its element at 0 K, and any atom that it replaces returns to its own, so no compound limits their chemical potentials. The Fermi level is in the middle of HSE06's gap, and each method has its own lowest charge there. The elements have r²SCAN's structures and magnetic orders in each method, but for weak moments and moves worth under 0.05 eV, and any change that r²SCAN found in a larger supercell is added in each. Unless it's noted otherwise, the r²SCAN and rev-vdW-DF2 values are VASP's, shifted by our DFT code's difference from it on single points in r²SCAN. The HSE06 value comes from the same code and supercells as its levels, with no dispersion forces. The rev-vdW-DF2 value comes from single points in VASP on r²SCAN's structures and spins, at each charge within 0.5 eV of the lowest in r²SCAN. HSE06's and rev-vdW-DF2's formation energies haven't been checked against measurements.", "r²SCAN+rVV10": {"program": "VASP, shifted towards our DFT code", "charge": 1, "energy_eV": 0.67}, "HSE06": {"program": "our DFT code", "charge": 1, "energy_eV": 0.4, "by_charge_with_fermi_level_at_valence_band_top_eV": {"+1": -0.39}}, "rev-vdW-DF2": {"program": "VASP, shifted towards our DFT code", "charge": 1, "energy_eV": 0.67}, "agreement": {"on_the_sign": "they agree", "spread_eV": 0.27, "spread_as_percent_of_the_mean_size": 47}}, "explaining_quantities": {"about": "These are for the first supercell, and the charges that came out stable, except those whose energy is only an estimate. Each functional relaxes from the last one's structure, and stops once it's predicted to gain under 8 meV more (16 in r²SCAN, after its first step), so distances may be a few hundredths of an Å off its own minimum, or still the last one's. One k-point can split bonds that should be equal, by as much as 6% for a soft centre in a narrow gap, and so a splitting of that size doesn't show a real distortion. A guest's move off its site may be false too. Orbitals are Kohn–Sham ones at the supercell's one k-point, which misses the band edges, and count from that functional's own valence-band top with no correction for the cell's charge, so they aren't transition levels. The nearest atoms needn't all be bonded.", "host_band_edges_on_r²SCAN+rVV10's_structure_with_the_mean_potentials_aligned": {"r²SCAN+rVV10": {"valence_band_top_eV": 0.0, "conduction_band_bottom_eV": 1.07}, "HSE06": {"valence_band_top_eV": -0.29, "conduction_band_bottom_eV": 1.3}}, "host_static_permittivity_in_r²SCAN_principal_values": [9.4, 9.4, 9.9], "r²SCAN+rVV10": {"moments_and_shares": "within VASP's atomic spheres", "by_charge": {"+1": {"no_atom_moved_in_this_functional": true, "nearest_atoms_Å": {"Se": [2.42, 2.43, 2.45], "Cd": [2.77, 2.81, 2.81]}, "largest_move_of_a_host_atom_Å": 0.19, "the_cell's_moment_μB": 0, "highest_filled_orbital": {"eV": -0.09, "percent_on_the_guest": 25}, "lowest_empty_orbital": {"eV": 2.06, "percent_on_the_guest": 3}}}}, "HSE06": {"moments_and_shares": "Hirshfeld's and Voronoi's, in our DFT code", "by_charge": {"+1": {"nearest_atoms_Å": {"Se": [2.43, 2.44, 2.46], "Cd": [2.79, 2.82, 2.82]}, "largest_move_of_a_host_atom_Å": 0.2, "the_cell's_moment_μB": 0, "highest_filled_orbital": {"eV": -0.17, "percent_on_the_guest": 6}, "lowest_empty_orbital": {"eV": 2.59, "percent_on_the_guest": 2}}}}, "DD-RSH-CAM": {"moments_and_shares": "Hirshfeld's and Voronoi's, in our DFT code", "by_charge": {"+1": {"nearest_atoms_Å": {"Se": [2.44, 2.45, 2.47], "Cd": [2.8, 2.83, 2.83]}, "largest_move_of_a_host_atom_Å": 0.21, "the_cell's_moment_μB": 0, "highest_filled_orbital": {"eV": -0.22, "percent_on_the_guest": 2}, "lowest_empty_orbital": {"eV": 3.11, "percent_on_the_guest": 2}}}}}, "structure": {"host": {"relaxed_in": "r²SCAN+rVV10", "relaxed_by": "our DFT code", "cell": {"a": 4.316, "c": 7.043}, "sites": [["Cd", "2b", "1/3", "2/3", 0], ["Se", "2b", "1/3", "2/3", 0.3757]], "starting_structure": "a measured one from the Crystallography Open Database"}, "defect_in_r²SCAN+rVV10": {"supercell_vectors_Å": [[8.633, 0.0, -7.043], [-4.316, 7.476, -7.043], [4.316, 7.476, 7.043]], "the_16_nearest_atoms_from_the_guest_by_charge_Å": {"+1": [["Se", -0.03, 2.42, -0.07], ["Se", 2.09, -1.23, -0.07], ["Se", -2.12, -1.23, -0.07], ["Cd", 2.26, 1.31, 0.91], ["Cd", -0.01, -2.66, 0.91], ["Cd", -2.32, 1.3, 0.91], ["Cd", -0.05, 2.43, -2.74], ["Cd", 2.1, -1.27, -2.74], ["Cd", -2.18, -1.27, -2.74], ["Se", 2.12, 1.22, 3.51], ["Se", -2.2, 1.22, 3.52], ["Se", -0.05, -2.53, 3.51], ["Se", 2.12, 1.22, -3.59], ["Se", -2.21, 1.21, -3.6], ["Se", -0.04, -2.53, -3.6], ["Cd", 2.12, -1.28, 4.36]]}}}, "notes": {"on all the methods": ["Charges from +3 to −1 were calculated, in a supercell of 48 atoms whose images lie 11.1 Å apart. There, at one mean-value k-point, away from Γ, VASP relaxed 38 defect structures with PBEsol, and then, with r²SCAN+rVV10, the best at each charge that the defect held. A relaxation stops, often at its first step in the second functional, once it is predicted to gain under 4 meV more in the first or 8 meV in the second (16 after its first step), and that gain is counted. One that runs out of steps may have up to 50 meV left. The size correction (after Kumagai and Oba) uses a static permittivity of 9.4 to 10.0 by axis. Of the structures in PBEsol, 24 began from random places, at charges of +2 and +1, and four of these came to no usable end. Where PBEsol left other forms near the best there, the lowest few were relaxed in r²SCAN+rVV10 too. Last, one in PBEsol began from the best structure of a nearby charge. That stage found no clearly lower state that is counted.", "Only its likeliest places and some random ones were calculated, so a lower one may have been missed.", "A guest that takes a host atom's site, and leaves that atom between the others, can count as this defect too, but the search often misses such forms. The values aren't compared with those of the two as separate defects, which may cost less.", "Only the nearest neighbours are listed, so longer bonds may be left out.", "Every value leaves out spin–orbit coupling, which in r²SCAN+rVV10 narrows the host's gap by 0.12 eV (11%).", "The host was relaxed with its symmetry kept. On a coarser k-mesh that both codes took, VASP's gap with the supercell's PAW files differs from our DFT code's in HSE06 by −0.005 eV (−0.3%), and in DD-RSH-CAM by +0.011 eV (+0.5%).", "DD-RSH-CAM's share of exact exchange comes from the electronic permittivity in r²SCAN, and wasn't made self-consistent. Fitted to the screening in the random-phase approximation on r²SCAN's bands, its inverse range is 1.19 Å⁻¹.", "The search can still miss a lower structure. In 91 settled defects of a random sample, twelve further random starting structures at each charge that they held lowered the least energy at some Fermi level by over 0.1 eV in 11, in r²SCAN's first supercell. The median of those falls was 0.4 eV (17% of the gap), and the largest 1.9 eV. Counting unstable charges too, 27 of 424 states fell by over 0.1 eV. This record's values include no such further random structures.", "To scale any error here, 0.1 eV is 6.3% of this crystal's gap in HSE06. The tests and other runs of ours that the methods' notes cite mostly used earlier builds of the programs."], "on r²SCAN+rVV10": ["Aligned by the mean electrostatic potential, HSE06's valence-band top lies 0.29 eV below r²SCAN+rVV10's, and its conduction-band bottom 0.22 eV above r²SCAN+rVV10's, whose gap is 1.07 eV with the supercell's settings. Unless it is said below, a deep level stays put while those edges move, so its depth changes by that edge's shift.", "With r²SCAN+rVV10, VASP also relaxed the states that are stable or nearly so in a larger supercell, of 96 atoms whose images lie 14.1 Å apart, and corrected them likewise. That changed their energies by +0.01 eV at +1. In that cell they and the perfect crystal were last relaxed with four k-points in place of one, which by itself changed their energies by up to 0.01 eV. The results include those changes, while the structures are the first cell's. Any other charge takes the change of the nearest one that was repeated. Counting from the valence-band top, the first cell alone gave (+1/0) shallow, about 0.017 eV from the conduction-band bottom by a hydrogen-like model.", "The level (+1/0) is shallow: no deeper state of its electron was found by a search that began in PBEsol, and a hydrogen-like model with a calculated band mass of 0.11 free-electron masses binds it by roughly 0.017 eV.", "At a charge of +1, it has 3 Se at 2.42 to 2.45 Å and 3 Cd at 2.77 to 2.81 Å.", "Where Cu has a partly filled d or f shell, its levels are less sure, since r²SCAN misplaces such a shell.", "With the Fermi level at the valence-band top, the formation energy is 4.43 eV at a charge of −1. By these runs that charge is never stable, and in a larger cell the defect may not keep it.", "With the Fermi level less than 0.12 eV above the valence-band top its energy is below zero, so it would form until it had pushed the Fermi level back.", "At a charge of +2, where it isn't stable, the last carriers may be the band's own, which only so small a cell holds near the defect.", "The chemical potentials rest on energies at 0 K in r²SCAN+rVV10, by our DFT code, of the elements, the host and any competing phases, each relaxed within its symmetry and searched for lower magnetic states in small cells. Those phases were picked from lists of known and predicted crystals by earlier calculations and learned potentials' estimates, so one may have been missed. Unmeasured cells that seem to be only the host with a little of the guest weren't counted."], "on HSE06": ["Our DFT code then relaxed the perfect cell and four of the defect's structures in HSE06, on the same lattice but without dispersion forces. The perfect cell's atoms hardly moved. The valence-band top and the gap of 1.58 eV are HSE06's by our DFT code for the crystal's own cell, whose atoms were relaxed likewise, but on a k-mesh and with its symmetry kept. That hardly changed the gap.", "At each structure's end our DFT code searched for a lower electronic state, with the net spin free. The atoms were held in that search, so it can miss a state that is lower only once they have moved. For the states that count it found none more than 0.03 eV lower.", "With r²SCAN+rVV10, VASP also relaxed the states that are stable or nearly so in a larger supercell, of 96 atoms whose images lie 14.1 Å apart, and corrected them likewise. That changed their energies by +0.01 eV at +1. In that cell they and the perfect crystal were last relaxed with four k-points in place of one, which by itself changed their energies by up to 0.01 eV. HSE06 wasn't run in that cell, and its energies at those charges are given the same changes. Any other charge takes the change of the nearest one that was repeated.", "As the Fermi level rises through the gap, the defect's charge goes from +1 to 0. (+1/0) is shallow: no deeper state of its electron was found, and a hydrogen-like model with a calculated band mass of 0.11 free-electron masses binds it by roughly 0.017 eV. No negative state was found to be stable in the gap.", "Counting from the valence-band top, the study from r²SCAN+rVV10's energies, in the same gap, has (+1/0) shallow, about 0.017 eV from the conduction-band bottom by a hydrogen-like model.", "At a charge of +1, it has 3 Se at 2.44 Å and 3 Cd at 2.79 to 2.82 Å.", "In HSE06 some of the charge is in a band at a charge of 0, so that state is left out.", "The defect's own relaxation in HSE06 gained 0.01 eV at +2, 0.01 eV at +1 and 0.03 eV at −1.", "Where Cu has a partly filled d or f shell, its levels are less sure, since its starting structures and spins come from semilocal functionals, and a hybrid too can misplace such a shell.", "These further numbers aren't settled. A state at a charge of 0 isn't counted, since some of the charge is in a band. If it is counted, then by HSE06's own states, at +2, +1, 0 and −1, (+1/0) lies 0.78 eV inside the conduction band. The energy of so spread an electron depends on the cell. At its one k-point, the perfect crystal's lowest empty level lies 1.09 eV above the conduction-band bottom, and the electron gains up to 0.10 eV by exchange with itself.", "A shallow level's depth isn't the hybrid's own, since the model takes the mass and permittivity that the study in r²SCAN used."], "on DD-RSH-CAM": ["Our DFT code then relaxed the perfect cell and four of the defect's structures in DD-RSH-CAM, on the same lattice but without dispersion forces. The perfect cell's atoms hardly moved. The valence-band top and the gap of 2.10 eV are DD-RSH-CAM's by our DFT code for the crystal's own cell, whose atoms were relaxed likewise, but on a k-mesh and with its symmetry kept. That hardly changed the gap. DD-RSH-CAM's share of exact exchange falls from 100% at short range to 16% at long range, which is the inverse of the crystal's electronic permittivity, and is half way between at 0.4 Å.", "At each structure's end our DFT code searched for a lower electronic state, with the net spin free. The atoms were held in that search, so it can miss a state that is lower only once they have moved. For the states that count it found none more than 0.03 eV lower.", "With r²SCAN+rVV10, VASP also relaxed the states that are stable or nearly so in a larger supercell, of 96 atoms whose images lie 14.1 Å apart, and corrected them likewise. That changed their energies by +0.01 eV at +1. In that cell they and the perfect crystal were last relaxed with four k-points in place of one, which by itself changed their energies by up to 0.01 eV. DD-RSH-CAM wasn't run in that cell, and its energies at those charges are given the same changes. Any other charge takes the change of the nearest one that was repeated.", "As the Fermi level rises through the gap, the defect's charge goes from +1 to 0. (+1/0) is shallow: no deeper state of its electron was found, and a hydrogen-like model with a calculated band mass of 0.11 free-electron masses binds it by roughly 0.017 eV. No negative state was found to be stable in the gap.", "Counting from the valence-band top, the study from r²SCAN+rVV10's energies, in HSE06's gap of 1.6 eV, has (+1/0) shallow, about 0.017 eV from the conduction-band bottom by a hydrogen-like model.", "At a charge of +1, it has 3 Se at 2.45 Å and 3 Cd at 2.80 to 2.83 Å.", "In DD-RSH-CAM some of the charge is in a band at a charge of +2 and 0, so those are left out.", "The defect's own relaxation in DD-RSH-CAM gained 0.03 eV at +1 and 0.04 eV at −1.", "Where Cu has a partly filled d or f shell, its levels are less sure, since its starting structures and spins come from semilocal functionals, and a hybrid too can misplace such a shell.", "These further numbers aren't settled. A state at a charge of 0 isn't counted, since some of the charge is in a band. If it is counted, then by DD-RSH-CAM's own states, at +2, +1, 0 and −1, (+1/0) lies 0.62 eV inside the conduction band. The energy of so spread an electron depends on the cell. At its one k-point, the perfect crystal's lowest empty level lies 1.10 eV above the conduction-band bottom, and the electron gains up to 0.26 eV by exchange with itself.", "A shallow level's depth isn't the hybrid's own, since the model takes the mass and permittivity that the study in r²SCAN used."]}, "run_times": ["HSE06 single point, with a search for lower states, in our DFT code (48 atoms): 310 s on 8 vCPUs (AMD EPYC).", "HSE06 relaxation, with a search for lower states, in our DFT code, 5 runs (48 to 49 atoms): 175 to 750 s each on 8 vCPUs (AMD EPYC).", "HSE06 band edges of the host in our DFT code (4 atoms): 23 s on 16 vCPUs (Intel Xeon).", "HSE06 relaxation of the host's own cell in our DFT code (4 atoms): 55 s on 8 vCPUs (Intel Xeon).", "DD-RSH-CAM single point, with a search for lower states, in our DFT code (48 atoms): 1,063 s on 8 vCPUs (Intel Xeon).", "DD-RSH-CAM relaxation, with a search for lower states, in our DFT code, 5 runs (48 to 49 atoms): 172 to 1,043 s each on 8 vCPUs (AMD EPYC, Intel Xeon).", "DD-RSH-CAM band edges of the host in our DFT code (4 atoms): 14 s on 16 vCPUs (AMD EPYC).", "DD-RSH-CAM relaxation of the host's own cell in our DFT code (4 atoms): 51 s on 8 vCPUs (Intel Xeon).", "HSE06 single point of a reference in our DFT code (1 atoms): 14 s on 8 vCPUs (AMD EPYC).", "r²SCAN+rVV10 single point, with a search for lower states, in our DFT code, 2 runs (48 to 49 atoms): 43 to 51 s each on 8 vCPUs (AMD EPYC).", "r²SCAN+rVV10 single point of a reference in our DFT code (1 atoms): 3 s on 8 vCPUs (AMD EPYC)."]}